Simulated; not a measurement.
{"formula": "Ba2Ag7Zn", "space_group": "P-4m2", "property": "optical response and colour of a metal", "method": {"name": "r²SCAN", "program": "dft", "known_error": "In our tests on 21 metals, its reflectance near 633 nm missed the measured one by 4 percentage points in the median, but by 19 to 28 in copper, TiN and AuAl₂, and in an earlier test by 38 in VN."}, "notes": ["The spectrum is that of independent particles, without local fields or spin–orbit coupling. The free electrons' damping isn't calculated, but taken as 0.1 eV. The transitions between bands are smeared by 0.1 eV, and their lifetimes, which would smooth peaks and dips, are left out.", "A reflectance is a flat surface's at normal incidence, and the colour is that of its mirror reflection in daylight. They and ε are means over polarisations. The film is free-standing and has that mean ε, and the sunlight is AM1.5G. The sphere is far smaller than the wavelength, and a value for a range is a mean over photon energy.", "r²SCAN puts the filled d bands of Ag too high, so any transitions from them begin too low, in a true metal by some tenths of an eV.", "The lowest plasmon is taken as the first energy at which ε₁ rises through zero with an ε₂ under 2, or under 5 if that zero is sharp. The strongest peak of energy loss can lie far higher."], "values": {"unscreened_plasma_energy_of_free_electrons_eV": 3.94, "least_unscreened_plasma_energy_over_polarisations_eV": 2.91, "polarisation_of_plasmon_and_onset": "across c", "lowest_plasmon_eV": 7.38, "interband_onset_eV": null, "reflectance_percent": {"450 nm": 67, "550 nm": 71, "633 nm": 68, "650 nm": 66}, "permittivity_at_633_nm": {"ε1": -12, "ε2": 16}, "interband_ε2": {"0.5 eV": 71, "0.75 eV": 47, "1 eV": 32, "1.25 eV": 23, "1.5 eV": 21, "2 eV": 15, "3 eV": 3.6, "5 eV": 4.3}, "plasmonic_quality_−ε1/ε2_at_633_nm": 0.73, "colour_CIELAB": {"L*": 87, "a*": -2, "b*": 2, "C*": 3}, "sunlight_absorbed_by_an_opaque_piece_percent": 31, "daylight_through_a_10_nm_film_percent": 33, "width_of_hyperbolic_range_eV": 0.0, "absorption_of_a_small_sphere_in_water_um2_per_um3": {"400 to 700 nm": 31, "700 to 1350 nm": 5.4}, "mean_interband_ε2_from_800_to_2500_nm": 36}, "structure": {"cell": {"a": 4.773, "c": 10.851}, "sites": [["Ba", "2g", 0, 0.5, 0.2494], ["Ag", "1a", 0, 0, 0], ["Ag", "1b", 0.5, 0.5, 0], ["Ag", "1c", 0.5, 0.5, 0.5], ["Ag", "2g", 0, 0.5, 0.6175], ["Ag", "2g", 0, 0.5, 0.8691], ["Zn", "1d", 0, 0, 0.5]], "relaxed_in": "r²SCAN", "starting_structure": "a calculated one from the Alexandria database"}, "ground_state": {"method": "r²SCAN", "program": "dft", "energy_above_hull_meV_per_atom": 51, "magnetic_order": "none"}, "notes_on_the_results": {"notes": ["The free electrons' plasma energy is 3.94 eV (4.4 across c and 2.9 along c). The plasmon is given for light polarised across c, where the crystal conducts best. That polarisation's ε₁ first rises through zero at 4.06 eV, but with an ε₂ of 2.5 that is too damped to count as a plasmon. With such a loss a zero counts only if its width is under a fifth of its energy, and this one's width is 1.33 eV. The lowest zero that is sharp, or has little loss, is the plasmon at 7.38 eV. By axis, the lowest plasmons are: 7.38 eV (a zero at 4.06 eV is too damped) across c and 7.58 eV (a zero at 0.33 eV is too damped) along c.", "Up to 8 eV, the mean ε₂ of the transitions between bands has a local peak of 4.3 at 5.1 eV. For light polarised across c, the ε₂ of the transitions between bands is already over 1 at 0.3 eV, the lowest energy that is looked at, so no onset is given. A clear window, in which it stays under 1 just above the plasmon, is looked for only where the plasmon lies under 5 eV.", "At 633 nm, depending on the polarisation, it reflects 69% across c and 64% along c, a contrast of 6 points by the unrounded values.", "Between 0.5 and 5 eV, a small sphere of it in water absorbs with its most prominent peak at 3.35 eV, where its cross-section for each volume is 132 μm² per μm³ and ε is −3.1 + 2.4i for the polarisation that absorbs most. The sphere's plasmon needs ε₁ near −3.5 and a small ε₂.", "From 4.94 eV to 5.35 eV, ε₁ is negative for one polarisation and positive for another, and that is the widest of several such stretches. But to count as hyperbolic it has to be larger in size than ε₂ in both, and no such range is 0.05 eV wide. Within that stretch it comes nearest at 5.23 eV, where ε is −0.46 + 4.1i across c and 0.55 + 4.6i along c."]}, "run_times": {"this_property": ["r²SCAN single point with independent-particle optics (10 atoms, 256 k-points, 128-point k-mesh for the optics, 163 bands, k·p interpolation between the k-points): 4.0 min on 4 vCPUs (Intel Xeon)."]}}